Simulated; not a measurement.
{"formula": "TlMgGaF6", "space_group": "Imma", "property": "Bader charges", "method": {"name": "r²SCAN, with Bader's analysis of the density", "program": "our DFT code", "known_error": "In our tests on over 100 crystals, our DFT code's and VASP's mean charges of an element differed by 0.01 e in the median, and by about 0.3 e at most, in perchlorates, where our DFT code's match a calculation with all the electrons."}, "notes": ["Sites are numbered by element in the order of the structure's list, and are given only where an element's atoms differ by 0.05 e or more.", "A Bader charge is not an oxidation state: in a salt it's usually smaller, and in an alloy it also counts how the atoms share the space.", "Our own script averages the atoms' charges, and gives any maximum of the density on a bond between two like atoms of a non-metal or metalloid to those atoms.", "The values leave out spin–orbit coupling.", "The remaining notes are on the crystal's structure and ground state.", "Without spin–orbit coupling, the gap in r²SCAN of a halide of Tl or Pb is typically about 10% too narrow.", "With spin–orbit coupling a gap in r²SCAN is usually too narrow, so it needn't be nearer the real one than the gap without."], "structure": {"cell": {"a": 7.143, "b": 7.236, "c": 10.182}, "sites": [["Tl", "4e", 0, 0.25, 0.587], ["Mg", "4c", 0.25, 0.25, 0.25], ["Ga", "4a", 0, 0, 0], ["F", "4e", 0, 0.25, 0.3261], ["F", "4e", 0, 0.25, 0.9361], ["F", "16j", 0.1889, 0.0536, 0.1212]], "relaxed_in": "r²SCAN", "starting_structure": "a calculated one from the Alexandria database"}, "values": {"mean_charges_e": {"Tl": 0.92, "Mg": 1.8, "Ga": 2.22, "F": -0.82}, "charges_of_unlike_sites_e": {"F1": -0.88, "F2": -0.78, "F3": -0.82}, "mean_basin_volumes_Å3": {"Tl": 33.6, "Mg": 4.4, "Ga": 6.3, "F": 14.5}}, "ground_state": {"method": "r²SCAN", "program": "our DFT code", "energy_above_hull_meV_per_atom": 0, "magnetic_order": "none"}, "run_times": {"this_property": ["Our DFT code, r²SCAN single point with Bader charges (18 atoms, 144 k-points): 20 s on 4 vCPUs (AMD EPYC)."]}}